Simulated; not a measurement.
{"material": "amorphous In₅₅Zn₃₉Ga₆ oxide", "nominal_atomic_percent": {"Ga": 2.6, "In": 23.86, "O": 56.62, "Zn": 16.92}, "how_its_cells_were_made": "The learned potential PET-MAD-S 1.6 cooled 6 melts of about 98 atoms (starting temperature 2900 to 3200 K) at 64 to 71 K/ps, with its pressure corrected to DFT's, to 45% of their starting temperature, and then to 300 K in a few ps. VASP, in r²SCAN+rVV10 without spin, then relaxed each glass's atoms and volume at 0 K. Springs kept the hot anions from pairing. So fast a quench leaves more disorder than a real glass has, and the composition may really crystallise or unmix.", "cell": "Number 2 of 6. One cell's values scatter about the glass's.", "atoms_in_the_cell": {"Ga": 3, "In": 23, "O": 56, "Zn": 17}, "structure": {"method": "A learned potential's quench, last relaxed in r²SCAN+rVV10 by our DFT code.", "cubic_cell_side_angstrom": 10.777, "positions_angstrom": {"Ga": [[9.81, 0.66, 4.25], [0.68, 8.71, 3.92], [5.7, 7.69, 4.53]], "In": [[4.99, 5.48, 7.13], [9.7, 4.01, 9.87], [7.31, 3.35, 4.9], [9.4, 0.98, 8.17], [4.33, 2.25, 5.84], [10.7, 6.29, 1.43], [2.59, 5.8, 4.34], [8.0, 6.4, 6.79], [1.87, 0.74, 2.35], [4.24, 9.8, 7.75], [6.84, 0.2, 5.81], [1.48, 0.41, 6.26], [9.84, 3.3, 2.26], [1.27, 9.96, 9.3], [7.61, 9.42, 9.07], [10.0, 9.71, 1.04], [1.89, 7.63, 7.04], [4.99, 2.81, 2.72], [2.5, 8.57, 1.05], [2.28, 3.87, 1.36], [1.65, 2.93, 4.69], [4.98, 6.71, 1.85], [4.94, 4.45, 10.37]], "O": [[8.22, 10.38, 4.32], [5.89, 1.69, 4.48], [8.31, 3.53, 0.86], [2.79, 9.48, 6.26], [2.24, 9.38, 3.04], [3.34, 1.99, 1.66], [6.45, 4.23, 3.27], [1.07, 6.17, 8.42], [0.99, 2.71, 2.76], [0.7, 0.84, 8.15], [2.47, 2.62, 6.79], [4.11, 7.13, 3.72], [6.11, 6.8, 6.05], [6.55, 0.19, 9.99], [9.57, 10.22, 9.81], [10.57, 0.3, 2.57], [5.43, 9.47, 4.99], [10.77, 3.55, 8.11], [0.31, 4.14, 0.63], [3.55, 3.74, 4.29], [0.07, 9.98, 5.13], [8.09, 2.07, 6.58], [8.49, 2.39, 9.3], [6.18, 1.34, 1.62], [5.83, 2.83, 9.57], [4.7, 8.79, 0.95], [8.72, 2.14, 3.61], [0.49, 7.99, 0.19], [2.78, 3.79, 9.95], [6.76, 7.35, 3.07], [3.04, 5.89, 6.46], [3.2, 0.58, 8.97], [4.39, 5.92, 9.02], [0.73, 4.68, 5.33], [8.3, 10.19, 7.21], [9.03, 7.52, 5.34], [10.76, 1.78, 5.47], [1.49, 10.39, 0.55], [9.4, 5.33, 2.82], [1.16, 7.32, 5.0], [4.32, 4.56, 1.57], [2.85, 8.55, 8.88], [2.75, 0.92, 4.56], [5.72, 3.67, 6.5], [6.41, 5.9, 0.48], [5.27, 0.75, 7.13], [7.17, 5.14, 8.28], [9.42, 6.02, 10.45], [5.72, 8.6, 8.58], [3.22, 6.76, 0.4], [1.66, 5.66, 2.47], [7.94, 9.77, 1.64], [0.26, 8.74, 7.81], [10.19, 8.18, 2.68], [8.73, 4.71, 5.7], [8.47, 7.58, 8.54]], "Zn": [[9.84, 3.3, 6.42], [4.98, 1.16, 9.31], [9.66, 8.96, 6.44], [7.59, 6.29, 9.81], [7.06, 3.16, 8.0], [4.51, 7.77, 9.85], [7.25, 2.03, 0.07], [3.62, 9.8, 4.44], [2.18, 2.32, 8.76], [7.56, 5.11, 1.98], [2.44, 5.77, 9.66], [10.39, 7.33, 9.21], [6.06, 10.15, 0.96], [10.05, 5.91, 4.63], [1.39, 4.64, 7.21], [8.27, 8.53, 3.31], [7.51, 0.7, 2.81]]}}, "density": {"method": "The volume that VASP's r²SCAN+rVV10 gave after the learned potential's quench.", "known_error": "It was 4% from the measured density (root mean square) in 45 oxide glasses and dense films.", "g_per_cm3": 6.44}, "thermal_conductivity": {"method": "Calculated by the harmonic theory of Allen and Feldman, in r²SCAN+rVV10 without spin, by our plane-wave PAW DFT code. That relaxed the cell's atoms again at its volume, to 0.003 eV/Å, and found its force constants by perturbation theory, at 500 eV and Γ. They were interpolated to 4×4×4 wavevectors, with the long-ranged forces of the Born charges. A mode's diffusivity sums its couplings to the others by the heat flux, and we gave that sum's delta function a Gaussian's standard deviation of 0.97 meV, which is four spacings of the lower half of the modes. The modes have Bose–Einstein statistics, and the structure is frozen at every temperature. Anharmonicity, the long free paths of sound waves, any electrons' heat and a film's interfaces are left out.", "known_error": "It usually reads low, and it failed its check on films. For about 55 bulk oxide glasses at room temperature, it gave a median 0.8 of the measured value, and 0.65 to 1.1 for eight in ten. About a quarter of those were measured as diffusivities, which we multiplied by our own heat capacities. For 19 oxide and nitride films the median was 0.8 too, but that range was 0.5 to 1.6, and it predicted the changes between one laboratory's films no better than assuming none. In–Zn and In–Ga–Zn oxides read 0.45 to 0.75, and no oxide of Hf or Zr could be checked. Other temperatures are nearly unchecked, and the cold values can be much lower still, as Si₃N₄'s was at 100 K.", "cautions": ["Some of these results are doubtful; see the notes after them."], "at_300_k_w_per_m_k": 0.841, "along_x_y_and_z_at_300_k_w_per_m_k": [0.88, 0.814, 0.83], "by_temperature_w_per_m_k": {"100 K": 0.478, "150 K": 0.626, "200 K": 0.727, "250 K": 0.795, "300 K": 0.841, "400 K": 0.896, "500 K": 0.925, "600 K": 0.942}, "notes_on_the_results": {"cautions": ["In this cell, some interpolated modes away from Γ are imaginary, and are left out."]}}, "dielectric_response": {"method": "Perturbation theory in r²SCAN+rVV10 by our DFT code, on a shifted 2×2×2 mesh, with the ions' part from the harmonic modes at Γ. One soft mode can dominate that part in a cell.", "known_error": "These weren't themselves checked against measurements. In 356 oxide cells both constants were a median 2% above those of a method in VASP, whose static constant erred by about 25% against measured oxides. That one was 1.6 to 1.8 times too high for five of nine films with much La or Zr, and only 0.4 to 0.6 of the four highest measured constants, those of Nb₂O₅, SrTa₂O₆, LaLuO₃ and a bismuth borate.", "electronic_dielectric_constant": 4.47, "static_dielectric_constant": 21.8, "mean_born_charges_e": {"Ga": 2.89, "In": 3.22, "O": -2.13, "Zn": 2.17}}, "run_times": ["r²SCAN+rVV10 relaxation, perturbation theory with a field and Allen–Feldman sums in our DFT code (99 atoms): 742 s on 16 vCPUs (AMD EPYC)."]}